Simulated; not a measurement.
{"formula": "RaBi2Nb2O9", "space_group": "Fmm2", "property": "electric field gradients and quadrupole couplings", "method": {"name": "r²SCAN", "program": "dft", "known_error": "In our tests on 74 crystals, 83 quadrupole couplings of various elements lay typically 10% from the measured ones, and within 25% four times in five, though small ones can be far off."}, "notes": ["The gradients are for atoms at rest. Vzz is the tensor's principal value of largest size. A coupling is the size of eQVzz/h, for the isotope's tabulated quadrupole moment Q (Stone, IAEA, INDC(NDS)-0833, 2021, and for Bi arXiv:2503.19488). A site's number counts its element's sites in the structure's order. The gradients are calculated with harder PAW data than usual, which can change the gradients at elements other than Bi by about a tenth.", "Spin–orbit coupling is left out, which can move the gradients at and beside Bi. In our tests it moved some heavy elements' by next to nothing, and Bi's in Bi₂Se₃ by over half.", "The remaining notes are on the crystal's structure and ground state.", "Nearly all the compounds of Ra from which the hull is built are copies of like elements' compounds, so a missing competing phase is likelier than usual.", "With spin–orbit coupling a gap in r²SCAN is usually too narrow, so it needn't be nearer the real one than the gap without."], "caution": "Some of these results are doubtful; see the notes after them.", "values": {"sites": {"Ra": {"Vzz_1e21_V_per_m2": -2.95, "asymmetry": 0.74}, "Bi": {"Vzz_1e21_V_per_m2": -56.1, "asymmetry": 0.42, "Vzz_axis": "at 42° to its shortest bond (to O)", "isotope": "209Bi", "quadrupole_coupling_size_MHz": 573, "highest_NQR_line_MHz": 94.1}, "Nb": {"Vzz_1e21_V_per_m2": -5.41, "asymmetry": 0.88, "isotope": "93Nb", "quadrupole_coupling_size_MHz": 41.9, "highest_NQR_line_MHz": 6.52}, "O1": {"Vzz_1e21_V_per_m2": 4.43, "asymmetry": 0.06, "isotope": "17O", "quadrupole_coupling_size_MHz": 2.74, "highest_NQR_line_MHz": 0.823}, "O2": {"Vzz_1e21_V_per_m2": 5.59, "asymmetry": 0.87, "isotope": "17O", "quadrupole_coupling_size_MHz": 3.46, "highest_NQR_line_MHz": 0.935}, "O3": {"Vzz_1e21_V_per_m2": 2.65, "asymmetry": 0.43, "isotope": "17O", "quadrupole_coupling_size_MHz": 1.64, "highest_NQR_line_MHz": 0.476}, "O4": {"Vzz_1e21_V_per_m2": 2.1, "asymmetry": 0.34, "isotope": "17O", "quadrupole_coupling_size_MHz": 1.3, "highest_NQR_line_MHz": 0.382}}}, "structure": {"cell": {"a": 5.685, "b": 25.113, "c": 5.74}, "sites": [["Ra", "4a", 0, 0, 0], ["Bi", "8c", 0, 0.2013, 0.1162], ["Nb", "8c", 0, 0.0871, 0.5162], ["O", "4a", 0, 0, 0.4869], ["O", "8b", 0.25, 0.25, 0.2988], ["O", "8c", 0, 0.1606, 0.4702], ["O", "16e", 0.2487, 0.0814, 0.7349]], "relaxed_in": "r²SCAN", "starting_structure": "a guess, made by putting other elements into another crystal's structure, with its cell estimated from like compounds, by learned potentials and a fit to DFT's volumes"}, "ground_state": {"method": "r²SCAN", "program": "dft", "energy_above_hull_meV_per_atom": 20, "magnetic_order": "none"}, "notes_on_the_results": {"notes": ["By Löwdin's projections, Bi's p orbital along the axis of Vzz holds 0.64 electrons, and the two across it 0.49 each on average. These counts move charge from anions to cations, so they compare only between sites with like neighbours, and to about 0.03 electron. In our tests an imbalance of under 0.2 electron followed the gradient poorly.", "Where the asymmetry is near 1, Vzz's sign and axis say little.", "The remaining notes are on the crystal's structure and ground state.", "The crystal's relaxation began in space group Cmc2_1 with 28 atoms in the primitive cell, and ended within 0.03 Å of the higher symmetry of space group Fmm2.", "Without spin–orbit coupling, a wide gap in r²SCAN of an oxide of Bi is typically within about 10% of the measured edge of absorption."]}, "run_times": {"this_property": ["r²SCAN single point with electric field gradients (14 atoms, 200 k-points, 800 eV cutoff): 36 s on 4 vCPUs (AMD EPYC).", "r²SCAN single point (14 atoms, 200 k-points): 23 s on 4 vCPUs (AMD EPYC).", "Together these used 3.9 vCPU-minutes."]}}